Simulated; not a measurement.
{"formula": "CeAcPa2O8", "space_group": "I-4m2", "property": "Bader charges", "method": {"name": "r²SCAN, with Bader's analysis of the density", "program": "our DFT code", "known_error": "In our tests on over 100 crystals, our DFT code's and VASP's mean charges of an element differed by 0.01 e in the median, and by about 0.3 e at most, in perchlorates, where our DFT code's match a calculation with all the electrons."}, "notes": ["A Bader charge is not an oxidation state: in a salt it's usually smaller, and in an alloy it also counts how the atoms share the space.", "Our own script averages the atoms' charges, and gives any maximum of the density on a bond between two like atoms of a non-metal or metalloid to those atoms.", "The values leave out spin–orbit coupling.", "The remaining notes are on the crystal's structure and ground state.", "Few compounds of Pa have been made, so a missing competing phase is likelier than usual.", "r²SCAN leaves the 4f electron of trivalent Ce at the Fermi level, which can make an insulator a metal. A partly filled 4f shell has several states in r²SCAN, and a calculation can end in one that is up to 0.1 eV per atom above the lowest.", "Beside the open 4f shell of trivalent Ce, Eu or Yb, the gap in r²SCAN usually opens at the 4f levels, and was 4 to 8 times too narrow in our tests on five oxides.", "r²SCAN can choose the wrong magnetic order, or give one to a crystal that really has none."], "caution": "The crystal's structure or ground state is in some doubt; see the notes after the results.", "values": {"mean_charges_e": {"Ce": 2.2, "Ac": 2.28, "Pa": 2.95, "O": -1.3}, "mean_basin_volumes_Å3": {"Ce": 16.7, "Ac": 19.6, "Pa": 15.5, "O": 13.0}}, "structure": {"cell": {"a": 5.593, "c": 10.941}, "sites": [["Ce", "2a", 0, 0, 0], ["Ac", "2c", 0, 0.5, 0.25], ["Pa", "2b", 0, 0, 0.5], ["Pa", "2d", 0, 0.5, 0.75], ["O", "16j", 0.225, 0.2553, 0.6228]], "relaxed_in": "r²SCAN", "starting_structure": "a calculated one from the Alexandria database"}, "ground_state": {"method": "r²SCAN", "program": "our DFT code", "energy_above_hull_meV_per_atom": 48, "magnetic_order": "ferromagnetic"}, "notes_on_the_results": {"notes": ["The remaining notes are on the crystal's structure and ground state.", "A distortion to a lower symmetry strains the crystal by up to 0.5% and shifts atoms by up to 0.04 Å, which is averaged out in the structure that is given."]}, "run_times": {"this_property": ["Our DFT code, r²SCAN single point with Bader charges (12 atoms, 245 k-points, spin-polarised): 4.5 min on 4 vCPUs (Intel Xeon)."]}}